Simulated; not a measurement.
{"formula": "La3ZrN4", "space_group": "Cmmm", "property": "relaxed structure and formation energy", "method": {"name": "r²SCAN", "program": "dft", "known_error": "On compounds other than oxides and halides in our tests, it missed measured formation enthalpies by 0.06 eV per atom and volumes by 1.6% on average. Its competing phases and elements may have used any of our builds. Put on one zero, their energies agreed within 0.13 meV per atom in nine of ten, but about one magnetic run in fifty ended in another state."}, "notes": ["The hull is built from a list of measured and predicted phases of these elements, in the same method. Most of those were relaxed by a learned potential and then loosely by DFT, which in a few left the potential's cell as it was.", "In our tests the cohesive energies of 22 transition metals missed by 0.4 eV per atom on average, and a compound carries its elements' errors in proportion.", "The states at the Fermi level are averaged over about 0.1 eV.", "A label such as La1 counts that element's sites, in the structure's order.", "The formation energy is relative to double hcp La, ω-Zr (lower in r²SCAN than its usual form) and N₂ molecules.", "Our list of phases has no other structure of this formula, so none was compared."], "structure": {"cell": {"a": 7.246, "b": 10.216, "c": 3.572}, "sites": [["La", "2a", 0, 0, 0], ["La", "4f", 0.25, 0.25, 0.5], ["Zr", "2b", 0.5, 0, 0], ["N", "4h", 0.2763, 0, 0.5], ["N", "4i", 0, 0.2759, 0]], "relaxed_in": "r²SCAN", "before_relaxation": {"source": "a guess, made by putting other elements into a known structure and scaling its cell", "space_group": "Cmmm", "cell": {"a": 7.136, "b": 10.053, "c": 3.554}, "sites": [["La", "2a", 0, 0, 0], ["La", "4f", 0.25, 0.25, 0.5], ["Zr", "2b", 0.5, 0, 0], ["N", "4h", 0.2632, 0, 0.5], ["N", "4i", 0, 0.2581, 0]]}}, "values": {"formation_energy_eV_per_atom": -1.581, "energy_above_hull_meV_per_atom": 64, "cohesive_energy_eV_per_atom": 6.16, "band_gap_eV": 0.0, "states_at_fermi_level_per_eV_per_atom": 0.19, "unenhanced_sommerfeld_coefficient_mJ_per_K2_per_mol_of_atoms": 0.45, "density_g_per_cm3": 7.08, "volume_Å3_per_atom": 16.53, "magnetic_order": "none", "dimensions_of_bonding": 3, "is_polar": false, "nearest_neighbours_Å": {"Zr–N": 2.29, "La–N": 2.56}, "neighbours": {"La1": "6 N (4 at 2.68 and 2 at 2.82 Å), 10 La (2 at 3.57 and 8 at 3.60 Å) and 2 Zr at 3.62 Å [LaN₆ octahedron, angles 83 to 97°]", "La2": "6 N at 2.56 Å, 8 La (2 at 3.57, 4 at 3.60 and 2 at 3.62 Å) and 4 Zr at 3.60 Å [LaN₆ octahedron, angles 81 to 99°]", "Zr": "6 N (2 at 2.29 and 4 at 2.41 Å), 2 Zr at 3.57 Å and 10 La (8 at 3.60 and 2 at 3.62 Å) [ZrN₆ octahedron, angles 84 to 96°]", "N1": "2 Zr at 2.41 Å and 4 La (2 at 2.56 and 2 at 2.68 Å)", "N2": "1 Zr at 2.29 Å and 5 La (4 at 2.56 and 1 at 2.82 Å)"}, "lowest_mixture_of_other_formulas": [{"formula": "LaN", "space_group": "I4mm", "share_of_atoms": 0.5, "formation_energy_eV_per_atom": -1.531, "structure_is_from": "our own calculations"}, {"formula": "LaZrN2", "space_group": "R-3m", "share_of_atoms": 0.5, "formation_energy_eV_per_atom": -1.759, "structure_is_from": "Alexandria"}], "energy_above_that_mixture_meV_per_atom": 64}, "notes_on_the_results": {"notes": ["DFT reaches this structure both by itself and after a learned potential has taken the relaxation's first steps. No distortion of lower symmetry was looked for, except any that an order of spins or orbitals brings, so the crystal may be unstable against one.", "Through its 6 N, La1 shares edges with 10 La and 2 Zr, and corners with 6 Zr. Through its 6 N, La2 shares edges with 8 La and 4 Zr, and corners with 6 La (La–N–La 168 to 171°). Through its 6 N, Zr shares edges with 10 La and 2 Zr, and corners with 6 La.", "The LaN in the mixture lies 12 meV per atom below a measured form, which is in space group Fm-3m (COD 1537959).", "No lower state came from starting with parallel spins."]}, "run_times": {"relaxation_and_ground_state": ["The learned potential PET-MAD, first guess at the structure, which DFT may not use (8 atoms): 14 s on 4 vCPUs (AMD EPYC).", "r²SCAN single point, 6 runs (8 atoms): from 7 s (240 k-points, light settings) to 16 s (704 k-points) on 4 vCPUs (AMD EPYC), summing to 65 s.", "r²SCAN relaxation, 2 runs (8 atoms): 11 s (300 k-points, 5 steps) and 11 s (704 k-points, 4 steps) on 16 vCPUs (AMD EPYC).", "r²SCAN relaxation (8 atoms, 120 k-points, 5 steps): 11 s on 4 vCPUs (AMD EPYC).", "r²SCAN single point with band energies (8 atoms, 336 k-points, bands at 272 k-points): 9 s on 16 vCPUs (AMD EPYC).", "Together these used 14 vCPU-minutes."]}}